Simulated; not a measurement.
{"material": "amorphous Ta₅₁La₃₄Nb₁₅ oxide", "family": "optical oxide films and glasses", "design": {"base": "Ta", "second": "La", "second_percent": 34, "third": "Nb", "third_percent": 15, "fourth": null, "fourth_percent": 0}, "nominal_atomic_percent": {"La": 10.76, "Nb": 4.75, "O": 68.35, "Ta": 16.14}, "method": "One cell of this glass, which learned potentials quenched from the melt and DFT then relaxed. One cell's values scatter about the glass's. Springs kept the hot anions from pairing. So fast a quench leaves more disorder than a real glass has, and the composition may really crystallise or unmix. VASP then calculated the cells in r²SCAN+rVV10 at one k-point, without spin. A cell counts as relaxed if no force is over 0.15 eV/Å. A learned potential proposes how the ions follow a strain or a field, and directions in which it slides are pinned. That can leave one cell's modulus a fifth too high. The moduli are Voigt's averages, an upper bound. Neighbours are counted within 1.32 times the cation's usual distance to its three nearest anions, and their means are over the cations. The mean bond length averages each kind of bond's median. The formation energy is from the elements' crystals and molecules, whose runs had their own cutoff and k-meshes, with no correction. The electrons' responses are plain r²SCAN's. The spectrum is of independent electrons on a finer mesh, with the empty bands raised by HSE06's shift. Tauc's line is fitted where α is 30,000 to 200,000 per cm, and no gap is given where it ends well below the cells' lowest transitions. The index is at 633 nm, from ε∞ in a finite field, with that spectrum's dispersion.", "check_against_measurements": {"summary": "Against measurements on dense films and bulk glasses of oxides and oxynitrides, this method's mean error, and its root-mean-square error in a change, were: density 1% low and 5% (45 cases); Young's modulus 18% low and 21% (29 cases); index 1% high and 3% (34 cases); dielectric constant κ 3% low and 37% (76 cases); Tauc gap 13% low and 23% (31 cases, and 1 with no value). Over amorphous materials of all sorts, they were 1% high and 2% for 50 bond lengths, and 1% high and 13% for 53 coordination numbers. No formation energy or thermal conductivity was compared.", "properties": {"density": {"bar": "met", "least_change_taken_as_resolved": "12%"}, "Young's modulus": {"bar": "missed, with an error in a change of 21% (23% among films), against a bar of 11% and 64% for predicting no change", "least_change_taken_as_resolved": "26%"}, "refractive index": {"bar": "missed, with an error in a change of 4.1% among films, against a bar of 3.5% and 19% for predicting no change", "least_change_taken_as_resolved": "7%"}, "dielectric constant κ": {"bar": "missed, with an error in a change of 37% (45% among films), against a bar of 15% and 90% for predicting no change", "least_change_taken_as_resolved": "57%"}, "Tauc gap": {"bar": "missed, with an error in a change of 23%, against a bar of 9% and 39% for predicting no change", "least_change_taken_as_resolved": "26%"}, "mean bond length": {"bar": "missed, with an error in a change of 2.7% among films, against a bar of 2% and 22% for predicting no change", "least_change_taken_as_resolved": "4%"}, "mean coordination number": {"bar": "missed, with an error in a change of 13% (15% among films), against a bar of 10% and 69% for predicting no change", "least_change_taken_as_resolved": "17%"}}}, "known_limit": "In the comparison with measurements, five of nine films with much La or Zr had a calculated κ of 1.6 to 1.8 times the measured one, though two of LaLuO₃ had a third too little. So a rise in κ that comes from adding either may not be real.", "atoms_in_the_cell": {"La": 11, "Nb": 4, "O": 69, "Ta": 17}, "density_g_per_cm3": 7.309, "mean_coordination": 6.531, "mean_bond_length_angstrom": 2.199, "formation_energy_ev_per_atom": -3.286, "static_dielectric_constant": 25.464, "refractive_index": 2.155, "tauc_gap_ev": 4.398, "electronic_dielectric_constant": 4.461, "hse06_gap_between_levels_at_gamma_ev": 4.134, "failures": ["It gave no elastic constants. They came out unstable, which this method's noise can cause."], "structure_from_the_learned_potential": {"cubic_cell_side_angstrom": 11.223, "positions_angstrom": {"La": [[11.14, 1.889, 10.121], [6.241, 10.548, 8.249], [1.724, 9.296, 8.925], [3.853, 3.419, 9.411], [9.162, 10.147, 3.825], [0.906, 5.861, 2.967], [7.467, 5.147, 8.814], [8.428, 6.568, 2.357], [5.451, 0.492, 1.076], [0.282, 1.072, 6.25], [10.779, 7.607, 5.945]], "Nb": [[6.56, 1.896, 5.52], [9.751, 10.054, 0.179], [0.154, 6.203, 10.832], [2.619, 2.376, 1.359]], "O": [[0.513, 2.88, 7.908], [8.855, 3.066, 9.826], [3.458, 7.501, 9.618], [4.237, 5.412, 0.211], [10.987, 5.125, 6.219], [3.083, 2.348, 6.282], [3.142, 1.619, 3.167], [1.722, 0.399, 8.117], [10.57, 9.169, 7.983], [6.418, 3.941, 10.723], [6.731, 2.539, 1.604], [3.027, 4.979, 4.558], [5.458, 7.796, 0.603], [11.183, 4.5, 9.953], [3.858, 10.011, 7.933], [7.02, 0.275, 4.232], [4.884, 10.477, 2.841], [2.289, 4.953, 8.166], [10.229, 4.096, 3.753], [3.835, 3.79, 2.37], [6.422, 6.576, 7.112], [1.795, 6.262, 0.397], [5.597, 6.725, 4.582], [4.35, 2.47, 0.363], [8.246, 5.877, 5.022], [10.207, 1.126, 4.033], [2.414, 8.892, 0.439], [0.024, 9.865, 4.937], [6.1, 9.062, 6.284], [10.707, 8.09, 10.66], [8.927, 6.864, 7.649], [9.812, 2.577, 1.409], [8.257, 8.867, 1.08], [5.055, 5.364, 8.807], [5.132, 2.76, 4.684], [1.921, 9.844, 2.982], [10.299, 7.123, 3.623], [0.854, 1.147, 1.764], [7.203, 1.137, 9.364], [9.002, 0.438, 0.227], [6.909, 8.792, 3.852], [0.051, 6.655, 8.756], [7.79, 0.648, 6.733], [6.039, 8.192, 9.068], [9.951, 1.045, 8.218], [8.712, 8.599, 5.588], [8.124, 6.967, 10.254], [8.992, 3.738, 7.219], [5.12, 0.298, 5.963], [6.173, 10.198, 10.733], [1.646, 8.759, 6.699], [0.322, 10.652, 10.734], [4.458, 1.357, 8.554], [6.316, 5.355, 2.26], [10.7, 9.935, 1.833], [8.526, 9.463, 9.737], [3.743, 6.903, 6.578], [8.035, 2.968, 4.863], [1.135, 2.633, 4.507], [1.777, 7.419, 4.533], [2.378, 11.193, 5.544], [10.507, 6.021, 1.176], [1.968, 2.727, 10.787], [1.231, 3.614, 2.073], [6.584, 2.822, 7.174], [8.46, 4.782, 0.868], [3.442, 6.979, 2.467], [2.967, 0.342, 0.806], [3.902, 8.893, 4.715]], "Ta": [[3.429, 0.524, 7.236], [4.685, 7.046, 8.216], [8.282, 1.908, 8.119], [11.035, 2.395, 2.929], [3.739, 6.817, 4.646], [9.599, 7.973, 8.968], [8.179, 3.097, 0.437], [5.383, 4.187, 1.259], [3.615, 7.197, 0.62], [7.078, 7.582, 5.642], [6.933, 8.481, 10.839], [1.53, 10.401, 1.297], [3.157, 2.979, 4.483], [9.228, 4.362, 5.388], [1.95, 9.461, 4.948], [0.526, 4.715, 8.012], [5.636, 10.113, 4.46]]}}, "structure_relaxed_by_dft": {"cubic_cell_side_angstrom": 11.137, "positions_angstrom": {"La": [[11.04, 1.887, 10.131], [6.168, 10.431, 8.257], [1.709, 9.233, 8.896], [3.572, 3.372, 9.194], [9.117, 10.081, 3.69], [0.927, 5.889, 2.827], [7.35, 5.102, 8.674], [8.278, 6.567, 2.467], [5.495, 0.527, 0.921], [0.197, 0.927, 6.261], [10.739, 7.551, 5.843]], "Nb": [[6.539, 1.838, 5.523], [9.703, 9.939, 0.172], [0.021, 6.21, 10.675], [2.678, 2.35, 1.377]], "O": [[0.633, 2.798, 7.895], [8.792, 3.071, 9.789], [3.437, 7.433, 9.577], [4.1, 5.305, 0.173], [10.946, 5.078, 6.059], [3.12, 2.374, 6.345], [3.118, 1.564, 3.199], [1.72, 0.362, 8.098], [10.466, 9.215, 7.835], [6.497, 4.043, 10.689], [6.679, 2.526, 1.611], [3.032, 4.922, 4.506], [5.442, 7.606, 0.603], [11.028, 4.468, 9.88], [3.846, 9.879, 7.872], [7.03, 0.284, 4.276], [4.982, 10.448, 2.753], [2.097, 5.094, 8.135], [10.153, 4.066, 3.66], [3.866, 3.68, 2.386], [6.231, 6.399, 7.016], [1.691, 6.26, 0.319], [5.614, 6.673, 4.596], [4.341, 2.501, 0.267], [8.214, 5.818, 4.991], [10.1, 1.121, 4.024], [2.414, 8.841, 0.408], [0.067, 9.824, 4.853], [6.141, 9.004, 6.291], [10.695, 8.135, 10.382], [8.501, 7.162, 7.348], [9.843, 2.54, 1.344], [8.234, 8.735, 1.07], [4.921, 5.224, 8.737], [5.121, 2.724, 4.718], [2.008, 9.79, 2.956], [10.254, 7.073, 3.585], [0.89, 1.122, 1.78], [7.117, 1.131, 9.468], [8.875, 0.365, 0.374], [6.865, 8.673, 3.824], [10.764, 6.497, 8.539], [7.663, 0.606, 6.814], [6.014, 8.003, 9.0], [9.856, 1.047, 8.22], [8.737, 8.616, 5.394], [8.17, 6.88, 10.113], [9.083, 3.765, 7.226], [5.071, 0.27, 5.912], [6.077, 10.005, 10.654], [1.629, 8.7, 6.658], [0.334, 10.629, 10.656], [4.449, 1.306, 8.535], [6.198, 5.361, 2.255], [10.71, 9.758, 1.79], [8.423, 9.436, 9.665], [3.658, 6.834, 6.475], [8.028, 2.879, 4.88], [1.114, 2.557, 4.568], [1.791, 7.389, 4.473], [2.356, 0.003, 5.524], [10.335, 6.148, 1.111], [1.917, 2.747, 10.769], [1.302, 3.587, 2.158], [6.632, 2.86, 7.206], [8.446, 4.72, 1.128], [3.401, 6.903, 2.425], [3.019, 0.365, 0.781], [3.94, 8.851, 4.674]], "Ta": [[3.418, 0.496, 7.19], [4.608, 6.917, 8.098], [8.171, 1.906, 8.184], [10.995, 2.379, 2.946], [3.762, 6.743, 4.538], [9.425, 8.018, 8.751], [8.152, 3.099, 0.505], [5.342, 4.177, 1.205], [3.548, 7.116, 0.529], [7.124, 7.537, 5.692], [6.884, 8.312, 10.758], [1.557, 10.346, 1.282], [3.13, 2.942, 4.5], [9.208, 4.302, 5.324], [1.974, 9.394, 4.898], [0.376, 4.619, 7.905], [5.612, 10.017, 4.403]]}}, "run_times": ["melt and quench on the learned potential PET-MAD-S 1.6 (with VASP's single points, to correct its pressure), 6 runs (101 to 102 atoms): 9,608 to 10,499 s each on 4 vCPUs (AMD EPYC).", "r²SCAN+rVV10 relaxation in VASP, 6 runs (101 to 102 atoms): 846 to 4,076 s each on 16 vCPUs (AMD EPYC, Intel Xeon).", "r²SCAN response to a field in VASP, 4 runs (101 atoms): 2,169 to 4,315 s each on 16 vCPUs (AMD EPYC, Intel Xeon).", "r²SCAN+rVV10 force constants in VASP, 4 runs (101 atoms): 965 to 2,422 s each on 16 vCPUs (AMD EPYC, Intel Xeon).", "r²SCAN+rVV10 elastic constants in VASP, 4 runs (101 to 102 atoms): 1,321 to 1,976 s each on 16 vCPUs (AMD EPYC, Intel Xeon).", "HSE06 levels in VASP, 4 runs (101 atoms): 409 to 633 s each on 16 vCPUs (AMD EPYC, Intel Xeon).", "r²SCAN optical spectrum in VASP, 4 runs (101 atoms): 718 to 1,069 s each on 16 vCPUs (AMD EPYC, Intel Xeon).", "r²SCAN response to a field in VASP (again, by damped steps, as the Born charges had missed their sum rule) (101 atoms): 3,969 s on 16 vCPUs (Intel Xeon).", "r²SCAN+rVV10 elastic constants in VASP, with no result, 2 runs: 2,164 to 3,605 s each on 16 vCPUs (AMD EPYC, Intel Xeon)."]}